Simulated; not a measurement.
{"formula": "Nb2Pt3", "space_group": "Immm", "property": "plasma frequency and Fermi velocity", "method": {"name": "r²SCAN", "program": "The DFT code and BoltzTraP2 26.3.1", "known_error": "In our tests on 28 metals, its plasma frequencies missed the measured ones by 13% in the median and were mostly too high, most of all in the magnets Fe and FeSn, at 1.7 and 2.6 times the measured."}, "notes": ["BoltzTraP2 interpolated the bands from 420 irreducible k-points. The sums over the Fermi surface are at 300 K, without spin–orbit coupling. The plasma frequency is Drude's, unscreened. All electrons are taken to have one mean free path λ, which isn't calculated. Correlations that make electrons heavier are left out."], "structure": {"cell": {"a": 2.797, "b": 4.018, "c": 14.283}, "sites": [["Nb", "4i", 0, 0, 0.3934], ["Pt", "2a", 0, 0, 0], ["Pt", "4i", 0, 0, 0.1977]], "relaxed_in": "r²SCAN", "starting_structure": "a calculated one from the Alexandria database"}, "values": {"plasma_frequency_eV": 5.98, "rms_fermi_velocity_1e5_m_per_s": 6.25, "resistivity_times_mean_free_path_1e-16_ohm_m2": 8.94, "lowest_plasma_frequency_eV": 3.89, "highest_plasma_frequency_eV": 7.47, "resistivity_times_mean_free_path_along_best_axis_1e-16_ohm_m2": 6.05, "resistivity_times_mean_free_path_along_worst_axis_1e-16_ohm_m2": 19.2}, "ground_state": {"method": "r²SCAN", "program": "dft", "energy_above_hull_meV_per_atom": 21, "magnetic_order": "none"}, "notes_on_the_results": {"notes": ["The plasma frequency is 7.47 eV along a, 6.03 along b and 3.89 along c, with a root mean square of 5.98.", "The resistivity times λ is 6.05 × 10⁻¹⁶ Ω m² along a, 8.46 along b and 19.2 along c, with a harmonic mean of 8.94."]}, "run_times": {"this_property": ["r²SCAN single point with band energies, 3 runs (5 atoms, 560 k-points): from 12 s (bands at 176 k-points) to 20 s (bands at 420 k-points) on 4 vCPUs (AMD EPYC), summing to 48 s.", "BoltzTraP2, band interpolation and Boltzmann transport, 2 runs (5 atoms, 7 bands): 9 s (176 irreducible k-points) and 9 s (420 irreducible k-points) on 4 vCPUs (Intel Xeon).", "Together these used 4.4 vCPU-minutes."]}}